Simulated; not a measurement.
{"formula": "LiAg(BF4)2", "space_group": "P-3m1", "property": "band gap", "method": {"name": "HSE06, without phonons or spin–orbit coupling, but for the values that name the coupling", "program": "dft"}, "notes": ["The change that spin–orbit coupling makes to the gap is from HSE06 made self-consistent with it."], "values": {"band_gap_eV": 6.28, "gap_type": "direct", "valence_top_at": "Γ", "conduction_bottom_at": "Γ", "least_direct_gap_eV": 6.28, "band_gap_with_spin_orbit_eV": 6.14, "least_direct_gap_with_spin_orbit_eV": 6.14}, "structure": {"cell": {"a": 5.011, "c": 6.569}, "sites": [["Li", "1a", 0, 0, 0], ["Ag", "1b", 0, 0, 0.5], ["B", "2d", "1/3", "2/3", 0.2612], ["F", "2d", "1/3", "2/3", 0.473], ["F", "6i", 0.1809, 0.8191, 0.1897]], "relaxed_in": "r²SCAN", "starting_structure": "a calculated one from the Alexandria database"}, "ground_state": {"method": "r²SCAN", "program": "dft", "energy_above_hull_meV_per_atom": 4, "band_gap_eV": 4.64, "magnetic_order": "none"}, "notes_on_the_results": {"notes": ["The valence bands are as high at M, to within 0.01 eV."], "on_the_method": {"known_error": "In our tests on 19 halides to which it gave over 6 eV, HSE06 was 2 eV narrower than the measured gap on average."}}, "run_times": {"this_property": ["HSE06 single point with band energies (12 atoms, 36 k-points, bands at 3 k-points): 21 s on 16 vCPUs (Intel Xeon).", "r²SCAN+SOC single point with band energies (12 atoms, 48 k-points, with a search for the band edges over many further k-points): 3 s on 16 vCPUs (AMD EPYC).", "HSE06+SOC single point (12 atoms, 36 k-points): 51 s on 16 vCPUs (Intel Xeon).", "Together these used 20 vCPU-minutes."]}}